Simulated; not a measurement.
{"formula": "DySCl", "space_group": "P2_1/c", "property": "lattice thermal conductivity", "of": {"temperature_K": 600}, "method": {"name": "the phonons' Boltzmann equation with three-phonon, four-phonon and isotope scattering, and wave-like tunnelling between branches, on forces from r²SCAN", "program": "Our DFT code, phono3py 4.13 and FourPhonon 1.3, with our own scripts for the force constants", "known_error": "In our test of r²SCAN near 300 K on 7 crystals with such strongly damped phonons, it was typically a factor of 1.4 from the measured value, and mostly too low."}, "notes": ["The crystal is taken as perfectly ordered, and any mixing of its elements on one kind of site, as in a solid solution, would usually lower the conductivity, and greatly if their masses differ widely.", "The conductivity is a mean over directions, for the perfect lattice as it is at 0 K, whether or not that survives to this temperature.", "The force constants were fitted to the forces in 118 randomly displaced supercells, with Born charges found by perturbation theory in our DFT code with r²SCAN.", "The strongest bonds set the cubic forces' share, which says little of a loosely held atom.", "The carriers' medians are weighted by the heat that each mode carries, and that of the free path needn't be the product of the other two. These medians follow whichever modes still carry the heat, so more scattering can raise them.", "Branches are counted from the lowest at each wavevector.", "The phonons' mesh has 729 wavevectors, and a listed mode's share of the heat is that of all its equivalent wavevectors together. The modes nearest Γ also stand for the longer waves that the mesh misses, so their shares, and those of the lowest frequencies, depend on the mesh. The four-phonon rates are sampled at random, so the lifetime and share of a mode that is scattered mostly that way can be far off.", "Tunnelling between branches is in the conductivity, and is left out of the shares of the heat and of the medians.", "The 4f levels of Dy, which scatter phonons and hold heat in a real crystal, are left out.", "Wavevectors q are in the reciprocal axes of the conventional cell.", "Our tests of these vibrations against measurement had no crystal with a partly filled 4f shell in the core.", "The remaining notes are on the crystal's structure and ground state.", "Dy is calculated as trivalent, with its 4f electrons held in the core, so their moment and levels are left out. Its PAW file is pslibrary's, regenerated with an added f projector that was set by agreement with VASP.", "The gap in r²SCAN is usually too narrow, but the 4f levels that are left out, above all Pr's and Tb's, can really lie inside a wide gap, and make the real one narrower still."], "caution": "Some of these results are doubtful; see the notes after them.", "values": {"conductivity_W_per_m_K": 1.4, "conductivity_by_axis_W_per_m_K": {"a": 1.0, "b": 1.4, "c": 1.6}, "principal_conductivities_W_per_m_K": [1.0, 1.4, 1.7], "isotopically_pure_conductivity_W_per_m_K": 1.4, "conductivity_in_100_nm_grains_W_per_m_K": 1.2, "conductivity_by_axis_within_one_100_nm_grain_W_per_m_K": {"a": 0.85, "b": 1.3, "c": 1.4}, "frequency_below_which_heat_is_carried_in_100_nm_grains_cm-1": {"50%": 54, "90%": 232}, "percent_of_heat_by_the_lowest_three_branches_in_100_nm_grains": 56, "lattice_thermal_diffusivity_mm2_per_s": 0.83, "isochoric_heat_capacity_MJ_per_m3_K": 1.66, "heat_carriers": {"median_free_path_nm": 7.5, "median_speed_km_per_s": 2.1, "median_lifetime_ps": 3.6, "percent_of_heat_capacity_that_carries_half_the_heat": 1.9}, "frequency_below_which_heat_is_carried_cm-1": {"50%": 48, "90%": 221}, "percent_of_heat_by_frequency_cm-1": {"0 to 50": 52, "50 to 100": 28, "100 to 150": 7, "150 to 200": 1, "200 to 250": 5, "250 to 300": 4, "over 300": 3}, "percent_of_heat_by_branch": {"1": 22, "2": 23, "3": 17, "4": 6, "5": 2, "6": 2, "7 to 36": 27}, "modes_that_carry_the_most_heat": [{"branch": 3, "at": "q = (0, 1/9, 1/9)", "equivalent_wavevectors": 4, "frequency_cm-1": 35, "speed_km_per_s": 4.3, "lifetime_ps": 12, "percent_of_heat": 2.3}, {"branch": 3, "at": "q = (0, 0, 1/9)", "equivalent_wavevectors": 2, "frequency_cm-1": 25, "speed_km_per_s": 4.3, "lifetime_ps": 20, "percent_of_heat": 2.2}, {"branch": 3, "at": "q = (0, 1/9, 0)", "equivalent_wavevectors": 2, "frequency_cm-1": 26, "speed_km_per_s": 4.5, "lifetime_ps": 16, "percent_of_heat": 2.1}, {"branch": 3, "at": "q = (1/9, 0, 0)", "equivalent_wavevectors": 2, "frequency_cm-1": 24, "speed_km_per_s": 4.2, "lifetime_ps": 18, "percent_of_heat": 1.9}, {"branch": 2, "at": "q = (1/9, 1/9, 0)", "equivalent_wavevectors": 4, "frequency_cm-1": 20, "speed_km_per_s": 2.5, "lifetime_ps": 28, "percent_of_heat": 1.8}, {"branch": 1, "at": "q = (0, 0, 1/9)", "equivalent_wavevectors": 2, "frequency_cm-1": 11, "speed_km_per_s": 2.4, "lifetime_ps": 43, "percent_of_heat": 1.5}, {"branch": 2, "at": "q = (1/9, 0, −1/9)", "equivalent_wavevectors": 2, "frequency_cm-1": 18, "speed_km_per_s": 2.7, "lifetime_ps": 32, "percent_of_heat": 1.4}, {"branch": 3, "at": "q = (1/9, 1/9, 0)", "equivalent_wavevectors": 4, "frequency_cm-1": 35, "speed_km_per_s": 4.2, "lifetime_ps": 6.6, "percent_of_heat": 1.3}], "heat_capacity_weighted_anharmonic_linewidth_percent_of_frequency": 5.1, "cubic_forces_at_classical_thermal_displacements_percent_of_harmonic": 25, "four_phonon_percent_of_heat_carrying_phonons_scattering": 17, "tunnelling_percent_of_conductivity": 17}, "structure": {"cell": {"a": 6.625, "b": 6.656, "c": 6.798, "beta": 100.98}, "sites": [["Dy", "4e", 0.1887, 0.0445, 0.2937], ["S", "4e", 0.0637, 0.7426, 0.5121], ["Cl", "4e", 0.4376, 0.167, 0.6607]], "relaxed_in": "r²SCAN", "starting_structure": "a calculated one from the Materials Project"}, "ground_state": {"method": "r²SCAN", "program": "our DFT code", "energy_above_hull_meV_per_atom": 0, "magnetic_order_without_4f_moments": "none"}, "notes_on_the_results": {"notes": ["The direction of the lowest principal value lies 7° from a.", "The conductivity would be 18% higher without four-phonon scattering, and unchanged in the relaxation-time approximation.", "Our own correction for the longest sound waves, which phono3py's mesh samples poorly, gives 9% of the conductivity.", "The grains' walls are taken to scatter every phonon. The conductivity in grains includes 0.23 W/(m K) of tunnelling, which was calculated again with the walls' scattering added to the modes' widths. The values by axis within one grain include tunnelling.", "Tunnelling isn't calculated again for the mean values without four-phonon scattering and with one isotope of each element, but is held at 0.23 W/(m K).", "By the fitted force constants, the lowest optical mode at Γ is 45 cm⁻¹, with 97% of its kinetic energy on Cl; and the lowest mode of the waves that double the cell, at q = (1/2, 0, 0), is 38 cm⁻¹, moving the atoms mostly along c, with 72% of its kinetic energy on Dy, 15% on S and 13% on Cl. Under 40 cm⁻¹ the fit can be off by tens of cm⁻¹, and can hide a weak instability. A mode can be low because its atoms are heavy, so these shares needn't show which atom is held most loosely.", "At 600 K its phonons are strongly damped. Heat then also shifts their frequencies, which is left out, and can change the value by a third or more.", "A separate calculation of its harmonic spectrum, by frozen waves, found no imaginary mode at its own wavevectors.", "The remaining notes are on the crystal's structure and ground state.", "Only estimates put some other structures of this formula higher, so one may still be lower. They rest on stored DFT results in our DFT code's r²SCAN+rVV10 and VASP's r²SCAN, shifted by a fit to the scale of our DFT code's r²SCAN. Only the shift depends on structures that a learned potential relaxed."]}, "run_times": {"this_property": ["Drawing of randomly displaced supercells: 1 s on 4 vCPUs (AMD EPYC).", "Our DFT code, r²SCAN single point, 70 runs: from 15 s (36 atoms, 4 k-points) to 31 s (48 atoms, 4 k-points) on 4 vCPUs (AMD EPYC), summing to 26 min.", "Our DFT code, r²SCAN single point, 52 runs (60 atoms): from 9 s (4 k-points) to 20 s (2×2×2 k-mesh) on 16 vCPUs (AMD EPYC), summing to 11 min.", "Our DFT code, r²SCAN DFPT permittivity and Born charges with their ground state (12 atoms, 36 k-points, 160-point k-mesh for the field's response in a reduced basis, 224-point k-mesh for the sum of the electric susceptibility): 2.1 min on 16 vCPUs (AMD EPYC).", "phono3py and FourPhonon, phonon Boltzmann transport with three-phonon scattering and randomly sampled four-phonon processes, after a fit of force constants to given forces (12 atoms, 729 three-phonon q-points): 6.1 min on 16 vCPUs (AMD EPYC).", "Together these used 7.0 vCPU-hours."]}}